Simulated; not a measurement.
{"formula": "FeNiSb6", "space_group": "C2/m", "property": "band gap", "method": {"name": "HSE06, without phonons or spin–orbit coupling, but for the values that name the coupling", "program": "dft", "known_error": "In our tests on eight compounds of Cr, Fe, Co or Ni without moments, HSE06's gap was always wider than the measured one, by 0.5 to 2.3 eV, about as much as it lay above plain r²SCAN's."}, "notes": ["If this gap lies between the filled and the empty d levels of Fe, HSE06 may overstate it, since in pyrite it sets such levels over 1 eV farther apart than GW does (Zhang and Jiang, 2021, Front. Chem. 9, 747972).", "HSE06's band edges were sought on its k-mesh, at points where the ground state's bands lie at or near their edges, and where its own levels pointed to a narrower gap. So a place that symmetry doesn't fix is usually taken from those bands, and is only rough.", "The change that spin–orbit coupling makes to the gap is from HSE06 made self-consistent with it.", "Coordinates of k are in the reciprocal axes of the conventional cell."], "caution": "Some of these results are doubtful; see the notes after them.", "values": {"band_gap_eV": 0.07, "gap_type": "indirect", "valence_top_at": "Γ", "conduction_bottom_at": "near k = (0.06, 0, 0.16)", "least_direct_gap_eV": 0.12, "least_direct_gap_at": "Γ", "band_gap_with_spin_orbit_eV": 0.0}, "measured": ["Measured on FeNiSb6 (alloy, Im-3): band gap 0.16 eV (approximate)."], "structure": {"cell": {"a": 12.836, "b": 9.1, "c": 9.095, "beta": 134.85}, "sites": [["Fe", "4e", 0.25, 0.25, 0], ["Ni", "4f", 0.25, 0.25, 0.5], ["Sb", "4i", 0.1595, 0, 0.5027], ["Sb", "4i", 0.1725, 0, 0.8323], ["Sb", "8j", 0.0038, 0.3416, 0.6689], ["Sb", "8j", 0.1581, 0.1651, 0.1549]], "relaxed_in": "r²SCAN", "starting_structure": "a calculated one from the Materials Project"}, "ground_state": {"method": "r²SCAN", "program": "dft", "energy_above_hull_meV_per_atom": 0, "band_gap_eV": 0.0, "band_gap_with_spin_orbit_eV": 0.0, "magnetic_order": "none"}, "notes_on_the_results": {"notes": ["At their nearest, the two edges' k-points lie 0.19 Å⁻¹ apart.", "With the coupling, any gap is under 0.05 eV.", "The remaining notes are on the crystal's structure and ground state.", "The ground state's bands, in r²SCAN, touch or overlap only slightly, and that functional can close a real gap."]}, "run_times": {"this_property": ["HSE06 single point with band energies, 12 runs (16 atoms): from 24 s (16 k-points, bands at 9 k-points) to 67 s (45 k-points, bands at 5 k-points) on 16 vCPUs (AMD EPYC), summing to 9.3 min.", "HSE06+SOC single point with band energies (16 atoms, 3×3×3 k-mesh, bands at 2 k-points): 8.0 min on 16 vCPUs (AMD EPYC).", "Together these used 4.6 vCPU-hours."]}}